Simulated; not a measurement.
{"formula": "Cs2Zn3SnAs4", "space_group": "C222", "property": "band gap", "method": {"name": "HSE06, without phonons or spin–orbit coupling, but for the values that name the coupling", "program": "dft", "known_error": "In our tests on 27 semiconductors to which it gave under 1 eV, HSE06 missed the measured gap by 0.2 eV on average."}, "notes": ["The change that spin–orbit coupling makes to the gap is from HSE06 made self-consistent with it.", "In our tests on 16 gaps under 4 eV, HSE06 with the coupling was 0.2 eV narrower than measured on average, and it can be 1 eV narrower in an ionic crystal.", "Coordinates of k are in the reciprocal axes of the conventional cell."], "caution": "The crystal's structure or ground state is in some doubt; see the notes after the results.", "values": {"band_gap_eV": 0.44, "gap_type": "direct", "valence_top_at": "Γ", "conduction_bottom_at": "Γ", "least_direct_gap_eV": 0.44, "band_gap_with_spin_orbit_eV": 0.33, "least_direct_gap_with_spin_orbit_eV": 0.33}, "structure": {"cell": {"a": 5.922, "b": 15.197, "c": 5.922}, "sites": [["Cs", "4k", 0.25, 0.25, 0.2525], ["Zn", "2a", 0, 0, 0], ["Zn", "2b", 0, 0.5, 0], ["Zn", "2c", 0.5, 0, 0.5], ["Sn", "2d", 0, 0, 0.5], ["As", "8l", 0.2449, 0.3984, 0.7553]], "relaxed_in": "r²SCAN+rVV10", "starting_structure": "a calculated one, made by putting other elements into a structure from the Materials Project or the Crystallography Open Database and relaxing it with the learned potential PET-OMat"}, "ground_state": {"method": "r²SCAN+rVV10", "program": "dft", "energy_above_hull_meV_per_atom": 8, "band_gap_eV": 0.06, "band_gap_with_spin_orbit_eV": 0.0, "magnetic_order": "none"}, "notes_on_the_results": {"notes": ["The conduction bands are as low at the zone-boundary point k = (0, 1, 0), to within 0.01 eV.", "The remaining notes are on the crystal's structure and ground state.", "The crystal lies 8 meV per atom above another structure of this formula, one from our own calculations in space group Ibam.", "Spin–orbit coupling takes the ground state's density of states at the Fermi level from 0.00 to 0.02 per eV per atom."]}, "run_times": {"this_property": ["HSE06 single point with band energies, 12 runs (10 atoms): from 21 s (36 k-points, bands at 7 k-points) to 37 s (75 k-points, bands at 5 k-points) on 16 vCPUs, summing to 5.4 min.", "HSE06 single point, 2 runs (10 atoms): 16 s (24 k-points) and 16 s (36 k-points) on 16 vCPUs (AMD EPYC).", "HSE06+SOC single point (10 atoms, 36 k-points): 2.2 min on 16 vCPUs (AMD EPYC).", "HSE06+SOC single point with band energies, 2 runs (10 atoms, 36 k-points, bands at 4 k-points): 2.4 to 2.6 min each on 32 vCPUs (AMD EPYC).", "Together these used 4.8 vCPU-hours."]}}